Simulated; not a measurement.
{"material": "Co(0001) on ZrSiO₄(100) (zircon structure)", "family": "metal films on oxides and halides", "design": {"metal": "Co(0001)", "substrate": "ZrSiO4(100)"}, "interface": "Co(0001) on ZrSiO₄(100) (zircon structure)", "metal_structure": "hcp", "model": "A clean film on a clean face, at 0 K. It is strained to a common cell with at least six of its atoms to a layer, and never to a smaller one or a multiple of that, even where the two lattices match, so it usually meets the face at many different sites. The work of adhesion is the work to part them, or twice the metal's surface energy if that is less. The contact angle follows from it by the Young–Dupré equation.", "method": "r²SCAN+rVV10 with PAW at 450 eV, in the DFT code. The learned potential PET-MAD searched for the face's reconstruction and the film's placing, and DFT relaxed the lowest that it found, with the ceramic's lower half held and the film's outer layers rigid. There is no dipole correction. Each material's crystal and surface energy, and an insulator's band edges, were calculated once beforehand, and aren't among this design's timed runs.", "check_against_measurements": {"summary": "The work of adhesion was compared with published wetting, mostly read at second hand (Harding 1970, Ogino 1973, Li 1992, Gladkikh 2015, and others). Nearly all is of liquid drops, whose works were divided by 0.78, the median ratio of the liquids' measured tensions to the calculated surface energies. On 46 pairs, changes were 0.73 J/m² off, against 0.84 for predicting none, but changes of substrate alone were no better than predicting none, and Fe, Co and Ni on silica came out about 1 J/m² too low. So the least change is supported only for a change of metal. A single contact angle, fitted to all pairs, does better, at 0.60. Pairs that reacted in the laboratory were left out, though some are allowed here, such as Ti on MgO. The angle was not scored, and the height and the barrier are unchecked. Three pairs that were found later, on Y₂O₃ and BaTiO₃, were missed by 0.4 to 0.6 J/m², and leave those figures nearly as they are. Only 16 of the listed crystals were compared, so the rest are unchecked, as are films of Sb, Bi and compounds.", "properties": {"work of adhesion": {"bar": "missed, with an error in a change of 0.73 J/m² where at most 0.45 was allowed, and 73% of signs right where 80% were needed", "least_change_taken_as_resolved": "0.8 J/m²"}}, "failed": {"a work of adhesion's change between two substrates": "an error in a change of 0.68 J/m², against a bar of 0.45 and 0.60 for predicting no change"}}, "warnings": ["The pair was screened for reactions by a potential with no spin, which can miss this metal's."], "work_of_adhesion_J_per_m2": 1.03, "work_to_part_J_per_m2": 1.03, "work_to_part_before_sides_relax_J_per_m2": 1.39, "work_to_part_by_PET_MAD_J_per_m2": 1.03, "contact_angle_degrees": 127, "metal_surface_energy_J_per_m2": 2.55, "ceramic_surface_energy_mean_of_both_faces_J_per_m2": 1.28, "first_layer_above_highest_ceramic_atom_angstrom": 1.83, "first_layer_to_nearest_ceramic_atom": {"Co–O": {"least_angstrom": 1.94, "mean_angstrom": 2.6}, "Co–Zr": {"least_angstrom": 3.02, "mean_angstrom": 3.57}, "Co–Si": {"least_angstrom": 3.06, "mean_angstrom": 3.55}}, "in_the_top_angstrom_of_a_cell_of_the_bare_face": "2 O", "area_angstrom2": 79.1, "film_principal_strains": [0.0319, -0.029], "angle_as_laid_between_film_shortest_in_plane_bond_and_face_shortest_repeat_degrees": 0.0, "k_mesh": [3, 3, 1], "electron_barrier_with_HSE06_edges_eV": 2.04, "ceramic_HSE06_gap_on_its_mesh_eV": 6.51, "barrier_range_over_the_middle_atoms_eV": 0.39, "barrier_definition": "The bulk's HSE06 conduction edge, lined up on the electrostatic potential at the slab's middle atoms, less the slab's r²SCAN+rVV10 Fermi level. The range is the span of those atoms' line-ups. That span is between single sites of a thin, relaxed slab, and isn't the mean's error. In 173 test designs the innermost atoms alone moved the mean by at most about 0.25 eV.", "bulk_HSE06_and_r2SCAN_edges_seconds_on_16_CPUs": 24, "structure_relaxed_by_PET_MAD": {"cell_angstrom": [[5.982, 6.607, 0.0], [-5.982, 6.607, 0.0], [0.0, 0.0, 27.546]], "elements": ["O", "O", "O", "O", "Zr", "Zr", "Si", "Si", "O", "O", "O", "O", "Zr", "Zr", "Si", "Si", "O", "O", "O", "O", "O", "O", "O", "O", "O", "O", "O", "O", "Zr", "Zr", "Si", "Si", "O", "O", "O", "O", "Zr", "Zr", "Si", "Si", "O", "O", "O", "O", "O", "O", "O", "O", "O", "O", "O", "O", "Zr", "Zr", "Si", "Si", "O", "O", "O", "O", "Zr", "Zr", "Si", "Si", "O", "O", "O", "O", "O", "O", "O", "O", "Co", "Co", "Co", "Co", "Co", "Co", "Co", "Co", "Co", "Co", "Co", "Co", "Co", "Co", "Co", "Co", "Co", "Co", "Co", "Co", "Co", "Co", "Co", "Co", "Co", "Co", "Co", "Co", "Co", "Co", "Co", "Co", "Co", "Co", "Co", "Co", "Co", "Co", "Co", "Co", "Co", "Co", "Co", "Co", "Co", "Co", "Co", "Co", "Co", "Co", "Co", "Co", "Co", "Co", "Co", "Co", "Co", "Co", "Co", "Co"], "positions_angstrom": [[-3.484, 8.258, 5.501], [2.499, 8.258, 5.501], [3.483, 4.954, 5.5], [-2.5, 4.954, 5.5], [-0.82, 11.561, 6.722], [-0.82, 4.954, 6.722], [-2.278, 8.258, 6.563], [3.704, 8.258, 6.563], [-1.14, 9.449, 6.546], [-1.14, 2.841, 6.546], [-1.139, 7.068, 6.547], [4.843, 7.068, 6.547], [0.819, 1.65, 6.723], [0.819, 8.258, 6.723], [2.278, 4.953, 6.563], [-3.704, 4.953, 6.563], [1.141, 6.144, 6.547], [-4.842, 6.144, 6.547], [1.14, 3.763, 6.546], [1.14, 10.371, 6.546], [-3.259, 8.258, 7.91], [2.723, 8.258, 7.91], [3.261, 4.954, 7.909], [-2.722, 4.954, 7.909], [-0.337, 11.562, 8.768], [-0.337, 4.955, 8.768], [0.336, 1.653, 8.768], [0.336, 8.26, 8.768], [-3.739, 8.259, 9.986], [2.243, 8.259, 9.986], [0.748, 4.956, 9.986], [0.748, 11.563, 9.986], [1.818, 6.174, 9.986], [-4.164, 6.174, 9.986], [1.818, 3.737, 9.986], [1.818, 10.345, 9.986], [3.739, 4.956, 9.986], [-2.244, 4.956, 9.986], [-0.748, 8.259, 9.986], [-0.748, 1.652, 9.986], [-1.819, 9.478, 9.986], [-1.819, 2.87, 9.986], [-1.819, 7.041, 9.986], [4.164, 7.041, 9.986], [-0.305, 11.563, 11.232], [-0.317, 4.957, 11.223], [0.311, 1.652, 11.23], [0.309, 8.263, 11.232], [-3.332, 8.269, 12.11], [2.648, 8.253, 12.109], [3.317, 4.957, 12.038], [-2.652, 4.96, 12.114], [-0.744, 11.564, 13.327], [-0.739, 4.959, 13.314], [-2.247, 8.264, 13.303], [3.738, 8.257, 13.296], [-1.172, 9.473, 13.303], [-1.185, 2.875, 13.294], [-1.179, 7.046, 13.301], [4.814, 7.051, 13.29], [0.727, 1.652, 13.323], [0.73, 8.265, 13.324], [2.229, 4.957, 13.224], [-3.744, 4.961, 13.307], [1.162, 6.174, 13.254], [-4.809, 6.18, 13.286], [1.16, 3.742, 13.256], [1.179, 10.343, 13.292], [-3.315, 8.241, 14.547], [2.681, 8.272, 14.548], [3.349, 4.964, 14.382], [-2.694, 4.981, 14.554], [2.104, 7.206, 16.166], [0.883, 9.352, 16.253], [-0.232, 11.571, 16.227], [-1.396, 13.723, 16.239], [3.304, 9.276, 16.216], [2.136, 11.541, 16.221], [0.889, 13.745, 16.249], [-0.26, 15.917, 16.172], [4.528, 11.513, 16.102], [3.316, 13.866, 16.222], [2.124, 15.938, 16.166], [6.86, 11.567, 16.2], [5.719, 13.792, 16.17], [4.578, 16.01, 16.253], [-2.655, 11.561, 16.219], [-2.676, 12.994, 18.106], [2.119, 8.576, 18.14], [0.944, 10.812, 18.109], [-0.27, 13.002, 18.125], [4.514, 8.591, 18.106], [3.326, 10.748, 18.107], [2.141, 12.977, 18.121], [0.925, 15.219, 18.083], [5.694, 10.822, 18.048], [4.5, 12.974, 18.064], [3.322, 15.199, 18.135], [2.114, 17.383, 18.071], [6.915, 12.999, 18.05], [-0.276, 8.575, 18.106], [-1.465, 10.807, 18.119], [2.123, 7.143, 20.043], [0.926, 9.346, 20.043], [-0.27, 11.548, 20.043], [-1.467, 13.751, 20.043], [3.319, 9.346, 20.043], [2.123, 11.548, 20.043], [0.926, 13.751, 20.043], [-0.27, 15.953, 20.043], [4.516, 11.548, 20.043], [3.319, 13.751, 20.043], [2.123, 15.953, 20.043], [6.909, 11.548, 20.043], [5.712, 13.751, 20.043], [4.516, 15.953, 20.043], [-2.663, 11.548, 20.043], [-2.663, 13.016, 22.046], [2.123, 8.612, 22.046], [0.926, 10.814, 22.046], [-0.27, 13.016, 22.046], [4.516, 8.612, 22.046], [3.319, 10.814, 22.046], [2.123, 13.016, 22.046], [0.926, 15.219, 22.046], [5.712, 10.814, 22.046], [4.516, 13.016, 22.046], [3.319, 15.219, 22.046], [2.123, 17.421, 22.046], [6.909, 13.016, 22.046], [-0.27, 8.612, 22.046], [-1.466, 10.814, 22.046]]}, "structure_relaxed_by_DFT": {"cell_angstrom": [[5.982, 6.607, 0.0], [-5.982, 6.607, 0.0], [0.0, 0.0, 27.546]], "elements": ["O", "O", "O", "O", "Zr", "Zr", "Si", "Si", "O", "O", "O", "O", "Zr", "Zr", "Si", "Si", "O", "O", "O", "O", "O", "O", "O", "O", "O", "O", "O", "O", "Zr", "Zr", "Si", "Si", "O", "O", "O", "O", "Zr", "Zr", "Si", "Si", "O", "O", "O", "O", "O", "O", "O", "O", "O", "O", "O", "O", "Zr", "Zr", "Si", "Si", "O", "O", "O", "O", "Zr", "Zr", "Si", "Si", "O", "O", "O", "O", "O", "O", "O", "O", "Co", "Co", "Co", "Co", "Co", "Co", "Co", "Co", "Co", "Co", "Co", "Co", "Co", "Co", "Co", "Co", "Co", "Co", "Co", "Co", "Co", "Co", "Co", "Co", "Co", "Co", "Co", "Co", "Co", "Co", "Co", "Co", "Co", "Co", "Co", "Co", "Co", "Co", "Co", "Co", "Co", "Co", "Co", "Co", "Co", "Co", "Co", "Co", "Co", "Co", "Co", "Co", "Co", "Co", "Co", "Co", "Co", "Co", "Co", "Co"], "positions_angstrom": [[-3.484, 8.258, 5.501], [2.499, 8.258, 5.501], [3.483, 4.954, 5.5], [-2.5, 4.954, 5.5], [-0.82, 11.561, 6.722], [-0.82, 4.954, 6.722], [-2.278, 8.258, 6.563], [3.704, 8.258, 6.563], [-1.14, 9.449, 6.546], [-1.14, 2.841, 6.546], [-1.139, 7.068, 6.547], [4.843, 7.068, 6.547], [0.819, 1.65, 6.723], [0.819, 8.258, 6.723], [2.278, 4.953, 6.563], [-3.704, 4.953, 6.563], [1.141, 6.144, 6.547], [-4.842, 6.144, 6.547], [1.14, 3.763, 6.546], [1.14, 10.371, 6.546], [-3.259, 8.258, 7.91], [2.723, 8.258, 7.91], [3.261, 4.954, 7.909], [-2.722, 4.954, 7.909], [-0.337, 11.562, 8.768], [-0.337, 4.955, 8.768], [0.336, 1.653, 8.768], [0.336, 8.26, 8.768], [-3.739, 8.259, 9.986], [2.243, 8.259, 9.986], [0.748, 4.956, 9.986], [0.748, 11.563, 9.986], [1.818, 6.174, 9.986], [-4.164, 6.174, 9.986], [1.818, 3.737, 9.986], [1.818, 10.345, 9.986], [3.739, 4.956, 9.986], [-2.244, 4.956, 9.986], [-0.748, 8.259, 9.986], [-0.748, 1.652, 9.986], [-1.819, 9.478, 9.986], [-1.819, 2.87, 9.986], [-1.819, 7.041, 9.986], [4.164, 7.041, 9.986], [-0.316, 11.565, 11.214], [-0.33, 4.954, 11.203], [0.323, 1.65, 11.21], [0.324, 8.258, 11.208], [-3.318, 8.257, 12.079], [2.668, 8.25, 12.08], [3.306, 4.954, 12.017], [-2.668, 4.956, 12.075], [-0.762, 11.56, 13.315], [-0.767, 4.949, 13.294], [-2.247, 8.26, 13.299], [3.733, 8.253, 13.306], [-1.161, 9.466, 13.29], [-1.166, 2.858, 13.293], [-1.17, 7.043, 13.292], [4.82, 7.047, 13.307], [0.754, 1.65, 13.288], [0.748, 8.253, 13.284], [2.235, 4.952, 13.233], [-3.738, 4.946, 13.299], [1.155, 6.165, 13.251], [-4.804, 6.174, 13.299], [1.157, 3.737, 13.248], [1.169, 10.336, 13.277], [-3.342, 8.265, 14.509], [2.623, 8.265, 14.508], [3.362, 4.954, 14.382], [-2.642, 4.917, 14.5], [2.121, 7.165, 16.296], [0.898, 9.396, 16.378], [-0.224, 11.552, 16.364], [-1.434, 13.722, 16.407], [3.32, 9.274, 16.304], [2.127, 11.55, 16.36], [0.88, 13.711, 16.391], [-0.287, 15.952, 16.32], [4.521, 11.593, 16.228], [3.288, 13.81, 16.33], [2.077, 15.935, 16.255], [6.866, 11.555, 16.381], [5.709, 13.779, 16.319], [4.562, 15.988, 16.39], [-2.661, 11.529, 16.319], [-2.688, 12.947, 18.263], [2.122, 8.547, 18.258], [0.932, 10.761, 18.314], [-0.278, 12.966, 18.317], [4.51, 8.556, 18.283], [3.331, 10.737, 18.255], [2.129, 12.966, 18.282], [0.927, 15.174, 18.274], [5.693, 10.768, 18.269], [4.5, 12.961, 18.252], [3.308, 15.172, 18.255], [2.12, 17.355, 18.26], [6.902, 12.978, 18.274], [-0.278, 8.55, 18.297], [-1.478, 10.78, 18.291], [2.118, 7.18, 20.327], [0.921, 9.382, 20.327], [-0.275, 11.585, 20.327], [-1.472, 13.787, 20.327], [3.314, 9.382, 20.327], [2.118, 11.585, 20.327], [0.921, 13.787, 20.327], [-0.275, 15.99, 20.327], [4.511, 11.585, 20.327], [3.314, 13.787, 20.327], [2.118, 15.99, 20.327], [6.904, 11.585, 20.327], [5.707, 13.787, 20.327], [4.511, 15.99, 20.327], [-2.668, 11.585, 20.327], [-2.668, 13.053, 22.331], [2.118, 8.648, 22.331], [0.922, 10.85, 22.331], [-0.275, 13.053, 22.331], [4.511, 8.648, 22.331], [3.314, 10.85, 22.331], [2.118, 13.053, 22.331], [0.922, 15.255, 22.331], [5.707, 10.85, 22.331], [4.511, 13.053, 22.331], [3.314, 15.255, 22.331], [2.118, 17.458, 22.331], [6.904, 13.053, 22.331], [-0.275, 8.648, 22.331], [-1.472, 10.85, 22.331]]}, "run_times": ["search of a film's placings with PET-MAD (132 atoms): 274 s on 16 vCPUs (AMD EPYC).", "r²SCAN+rVV10 relaxation of a slab (132 atoms): 436 s on 60 vCPUs (AMD EPYC).", "r²SCAN+rVV10 relaxation of a slab, 4 runs (60 to 72 atoms): 38 to 636 s each on 16 vCPUs (AMD EPYC, Intel Xeon).", "r²SCAN+rVV10 levels of a slab (132 atoms): 197 s on 60 vCPUs (AMD EPYC)."]}